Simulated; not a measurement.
{"formula": "SiNF", "space_group": "Pmn2_1", "property": "infrared spectrum", "method": {"name": "r²SCAN+rVV10, from the harmonic vibrations at Γ and the Born charges, with the response to a field in r²SCAN", "program": "dft", "known_error": "In our tests of r²SCAN on 200 measured infrared and Raman lines of 41 crystals, half of the frequencies were within 1.6% and nine in ten within 7%, soft ones worst, but no intensity was compared with a measurement."}, "notes": ["By symmetry, the optical modes are 3A2, seen in Raman spectra alone; and 5A1 + 2B1 + 5B2, seen in both Raman and infrared spectra.", "Only a few kinds of bond are examined in naming a mode's motion, so it may also stretch others.", "The lines are at their harmonic, transverse frequencies. Stability away from Γ wasn't calculated. Intensities are areas, averaged over directions and for a mole of the formula as it's written. A relative one has the largest as 100, and is null where symmetry forbids the line. Brackets give the direction of the field that is absorbed. Only the main shares of the kinetic energy are given.", "The remaining notes are on the crystal's structure and ground state.", "The gap in r²SCAN+rVV10 is typically 20 to 30% too narrow, by our tests."], "caution": "The crystal's structure or ground state is in some doubt; see the notes after the results.", "structure": {"cell": {"a": 2.892, "b": 4.823, "c": 4.829}, "sites": [["Si", "2a", 0, 0.1114, 0], ["N", "2a", 0, 0.984, 0.3332], ["F", "2a", 0, 0.4399, 0.0243]], "relaxed_in": "r²SCAN+rVV10", "starting_structure": "a calculated one from the Alexandria database"}, "values": {"infrared_active_lines": 12, "strongest_line_cm-1": 909, "its_intensity_km_per_mol": 960, "total_intensity_km_per_mol": 2421, "highest_polar_longitudinal_frequency_cm-1": 1159, "lines": [{"frequency_cm-1": 139, "symmetry": "A1 (∥ c)", "relative_intensity": 0, "raman_active": true, "kinetic_energy": "F 51%, N 36%"}, {"frequency_cm-1": 175, "symmetry": "A2", "relative_intensity": null, "raman_active": true, "kinetic_energy": "F 90%"}, {"frequency_cm-1": 227, "symmetry": "B1 (∥ a)", "relative_intensity": 5, "raman_active": true, "kinetic_energy": "F 69%, Si 21%"}, {"frequency_cm-1": 263, "symmetry": "B2 (∥ b)", "relative_intensity": 0, "raman_active": true, "kinetic_energy": "F 98%"}, {"frequency_cm-1": 328, "symmetry": "A1 (∥ c)", "relative_intensity": 1, "raman_active": true, "kinetic_energy": "F 48%, Si 45%"}, {"frequency_cm-1": 356, "symmetry": "A2", "relative_intensity": null, "raman_active": true, "kinetic_energy": "Si 69%, N 21%"}, {"frequency_cm-1": 447, "symmetry": "A1 (∥ c)", "relative_intensity": 15, "raman_active": true, "kinetic_energy": "N 59%, Si 24%, F 17%"}, {"frequency_cm-1": 532, "symmetry": "B2 (∥ b)", "relative_intensity": 7, "raman_active": true, "kinetic_energy": "N 81%"}, {"frequency_cm-1": 711, "symmetry": "B2 (∥ b)", "relative_intensity": 2, "raman_active": true, "kinetic_energy": "Si 94%"}, {"frequency_cm-1": 859, "symmetry": "B2 (∥ b)", "relative_intensity": 22, "raman_active": true, "kinetic_energy": "F 57%, Si 38%", "motion": "stretches Si–F"}, {"frequency_cm-1": 909, "symmetry": "B1 (∥ a)", "relative_intensity": 100, "raman_active": true, "kinetic_energy": "N 67%, Si 33%"}, {"frequency_cm-1": 912, "symmetry": "A1 (∥ c)", "relative_intensity": 12, "raman_active": true, "kinetic_energy": "F 46%, Si 42%", "motion": "stretches Si–F"}, {"frequency_cm-1": 915, "symmetry": "A2", "relative_intensity": null, "raman_active": true, "kinetic_energy": "N 75%, Si 24%"}, {"frequency_cm-1": 958, "symmetry": "A1 (∥ c)", "relative_intensity": 72, "raman_active": true, "kinetic_energy": "N 63%, Si 31%"}, {"frequency_cm-1": 1028, "symmetry": "B2 (∥ b)", "relative_intensity": 15, "raman_active": true, "kinetic_energy": "N 89%"}]}, "ground_state": {"method": "r²SCAN+rVV10", "program": "dft", "energy_above_hull_meV_per_atom": 13, "magnetic_order": "none"}, "notes_on_the_results": {"notes": ["The Born charges, as means over directions and each element's atoms, are 3.20 for Si, −2.22 for N and −0.98 for F. A line's dipole needn't follow from the mean Born charges, since their principal values run from −2.81 to −1.09 for N and from −1.42 to −0.74 for F.", "The remaining notes are on the crystal's structure and ground state.", "The crystal lies 13 meV per atom above another structure of this formula, one from our own calculations in space group Pca2_1."]}, "run_times": {"this_property": ["r²SCAN+rVV10 finite-difference Γ-point phonons with their ground state (6 atoms, 128 k-points): 11 s on 16 vCPUs (AMD EPYC).", "r²SCAN DFPT permittivity and Born charges with their ground state (6 atoms, 128 k-points, further k-points of its own for the field's response): 10 s on 4 vCPUs (Intel Xeon 6975P-C).", "Together these used 3.6 vCPU-minutes."]}}